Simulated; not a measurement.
{"formula": "La2PtO2", "space_group": "I4/mmm", "property": "Bader charges", "method": {"name": "r²SCAN, with Bader's analysis of the density", "program": "our DFT code", "known_error": "In our tests on over 100 crystals, our DFT code's and VASP's mean charges of an element differed by 0.01 e in the median, and by about 0.3 e at most, in perchlorates, where our DFT code's match a calculation with all the electrons."}, "notes": ["A Bader charge is not an oxidation state: in a salt it's usually smaller, and in an alloy it also counts how the atoms share the space.", "Our own script averages the atoms' charges, and gives any maximum of the density on a bond between two like atoms of a non-metal or metalloid to those atoms.", "The values leave out spin–orbit coupling.", "The remaining notes are on the crystal's structure and ground state.", "In our tests on compounds of Rh, Ir, Pd, Pt or Au with oxygen or a halogen, the gap in r²SCAN was typically 30 to 50% narrower than HSE06's, which may itself be too wide.", "With spin–orbit coupling a gap in r²SCAN is usually too narrow, so it needn't be nearer the real one than the gap without."], "structure": {"cell": {"a": 3.958, "c": 12.81}, "sites": [["La", "4e", 0, 0, 0.3496], ["Pt", "2a", 0, 0, 0], ["O", "4d", 0, 0.5, 0.25]], "relaxed_in": "r²SCAN", "starting_structure": "a calculated one from the Alexandria database"}, "values": {"mean_charges_e": {"La": 1.98, "Pt": -1.31, "O": -1.33}, "mean_basin_volumes_Å3": {"La": 19.6, "Pt": 35.2, "O": 12.9}}, "ground_state": {"method": "r²SCAN", "program": "our DFT code", "energy_above_hull_meV_per_atom": 94, "magnetic_order": "none"}, "run_times": {"this_property": ["Our DFT code, r²SCAN single point with Bader charges (5 atoms, 400 k-points): 8 s on 4 vCPUs (AMD EPYC)."]}}